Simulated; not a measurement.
{"property": "how strain changes a hop's barrier", "host": "fcc Au", "formula": "Au", "defect": "Ta on a site of Au paired with a vacancy of Au", "symbol": "Ta_Au–v_Au", "method": "Plane-wave PAW DFT, in a supercell of 108 sites with 4×4×4 k-points, Methfessel–Paxton smearing of 0.2 eV and the defect's own symmetry, at 0 K and without vibrations, dispersion or spin–orbit coupling. The starts are the lowest form and the highest saddle of the lowest path for long-range travel that a search with elastic bands had found in r²SCAN, without strain and with an older build. That path keeps the vacancy within 4.2 Å of the guest. PBEsol relaxed the atoms to 0.005 eV/Å without strain, and to 0.01 at each strain of the series. The saddle, to twice those forces, came from a minimum-mode search on 2×2×2 k-points that tested its curvature and order once but not its ends, and was mostly followed by relaxations across that mode and our own Newton steps along it. r²SCAN and RPBE each moved the atoms again, without strain. Each method has its own lattice and elastic constants, and its cutoff's middle is 390 eV in PBEsol, 450 eV in r²SCAN and 390 eV in RPBE. Each relaxed cell was searched for lower electronic states of that symmetry. A strained one starts from the unstrained structure and magnetic order, so another form may come lower under strain. Dipoles come from the stress less the perfect supercell's, averaged over the defect's own symmetry.", "known_error": "This kind missed its check against measurements. The main methods missed five measured migration volumes, all small and four of them in metals, by 93% of their mean size on average, and one in its sign. PBEsol came within 15% on average of ten activation volumes of diffusion in Cu, Ag, Au and Al, but those are mostly the vacancy's formation. Five interstitials' anisotropies at rest in bcc metals came within 4% on average, though four were measured only as one range. No compound or saddle's anisotropy was checked. The k-mesh suits the barrier and the migration volume, in which its error mostly cancels, but is coarse for each state's own relaxation volume and dipole. ", "definitions": "Strain and stress are positive in tension. The conventional cell's a lies along x and its b in the plane of x and y, and tensors are listed as xx, yy, zz, yz, xz and xy. The elastic dipole is minus the formation energy's slope in the strain, with the atoms' chemical potentials fixed. The relaxation volume is that energy's slope in the pressure, where 1 Å³ is 6.24 meV/GPa. It's the crystal's change of volume at a fixed number of sites. An atom's listed neighbours are only its nearest, and may leave out bonds that are over about a tenth longer. So these volumes and the series leave out the new site that a vacancy's atom may take elsewhere, which its formation volume and enthalpy would include. The barrier is the saddle's energy over the lowest form's, which needn't lie beside it, and leaves out the defect's formation. The migration dipole is the saddle's less the mean over the lowest form's orientations, and a positive migration volume means that pressure raises the barrier. Under biaxial strain the crystal is a film on the named plane with a free face, and under uniaxial stress a bar along the named direction with free sides, both by linear elasticity. Slopes are for the printed orientation under each equivalent plane or direction. The series takes at each sign the one that lowers the energy most, as if the defect could turn, and does so for the form and the saddle separately, so it gives the easiest copy of this hop, which needn't be enough for long-range travel. The barrier's slopes hold only while a strain splits the lowest form's orientations by less than kT.", "notes": [], "host_crystal": {"space_group": "Fm-3m", "a_b_c_Å": {"PBEsol": [4.083, 4.083, 4.083], "r²SCAN": [4.124, 4.124, 4.124], "RPBE": [4.198, 4.198, 4.198]}, "volume_per_atom_Å3": {"PBEsol": 17.01, "r²SCAN": 17.54, "RPBE": 18.5}, "bulk_modulus_GPa": {"PBEsol": 175, "r²SCAN": 154, "RPBE": 121}, "elastic_constants_in_PBEsol_GPa": {"C11": 193, "C12": 166, "C44": 34}}, "lowest_form": {"structure_in_PBEsol": {"point_group_within_0.04_Å": "4mm", "in_words": "One Ta has 12 Au at 2.83 to 2.86 Å, and lies on a site of Au, which in the perfect crystal has 12 neighbours at a mean 2.89 Å. A site of Au, which in the perfect crystal has 12 neighbours at a mean 2.89 Å, is empty, with 12 Au at 2.83 Å from its middle.", "nearest_atoms_Å": ["Ta 2.02 0.00 0.00", "Au 0.00 1.98 0.00", "Au 0.00 0.00 1.98", "Au -4.02 2.01 0.00", "Au -4.02 0.00 2.01", "Au -2.02 2.00 2.00", "Au 0.00 -1.98 0.00", "Au 0.00 0.00 -1.98", "Au -4.02 -2.01 0.00", "Au -2.02 -2.00 2.00", "Au -4.02 0.00 -2.01", "Au -2.02 2.00 -2.00", "Au -2.02 -2.00 -2.00", "Au 2.04 2.01 2.01", "Au 2.04 -2.01 2.01", "Au 2.04 2.01 -2.01", "Au 2.04 -2.01 -2.01", "Au 4.06 2.01 0.00", "Au 4.06 0.00 2.01", "Au 4.06 -2.01 0.00"]}, "Bader_charges_and_volumes_in_PBEsol": "Ta +1.62 e and 13.1 Å³", "elastic_dipole_eV": {"PBEsol": [-7.7, -7.2, -7.2, 0.0, 0.0, 0.0], "r²SCAN": [-7.6, -6.9, -6.9, 0.0, 0.0, 0.0], "RPBE": [-6.2, -5.6, -5.6, 0.0, 0.0, 0.0]}, "relaxation_volume_Å3": {"PBEsol": -6.7, "r²SCAN": -7.4, "RPBE": -7.7}}, "saddle": {"structure_in_PBEsol": {"point_group_within_0.04_Å": "mmm", "in_words": "One Ta lies between the sites, with 4 Au at 2.66 Å and 4 Au at 2.94 Å. A site of Au, which in the perfect crystal has 12 neighbours at a mean 2.89 Å, is empty, with 2 Au at 2.59 Å, 5 Au at 2.81 to 2.86 Å and 4 Au at 3.02 Å from its middle. A second has the same distances. The host's other largest moves are Au by 0.30 Å, Au by 0.30 Å, Au by 0.30 Å and Au by 0.30 Å.", "nearest_atoms_Å": ["Ta 0.00 0.00 0.00", "Au -2.82 0.84 0.00", "Au -0.84 2.82 0.00", "Au 2.82 -0.84 0.00", "Au 0.84 -2.82 0.00", "Au 1.01 -1.01 2.23", "Au -1.01 1.01 2.23", "Au 1.01 -1.01 -2.23", "Au -1.01 1.01 -2.23", "Au 3.00 3.00 0.00", "Au -3.00 -3.00 0.00", "Au -3.02 -1.03 2.05", "Au 1.03 3.02 2.05", "Au 3.02 1.03 2.05", "Au -1.03 -3.02 2.05", "Au -3.02 -1.03 -2.05", "Au 1.03 3.02 -2.05", "Au 3.02 1.03 -2.05", "Au -1.03 -3.02 -2.05"]}, "change_in_the_cell's_moment_μB": {"PBEsol": 0.0, "r²SCAN": 1.3, "RPBE": 1.0}, "guest's_moment_μB": {"PBEsol": 0.0, "r²SCAN": 0.9, "RPBE": 0.7}, "Bader_charges_and_volumes_in_PBEsol": "Ta +1.58 e and 16.0 Å³", "elastic_dipole_eV": {"PBEsol": [-6.6, -6.6, 1.2, 0.0, 0.0, 1.3], "r²SCAN": [-5.7, -5.7, 1.6, 0.0, 0.0, 0.9], "RPBE": [-4.5, -4.5, 2.5, 0.0, 0.0, 1.2]}, "relaxation_volume_Å3": {"PBEsol": -3.7, "r²SCAN": -3.4, "RPBE": -2.9}}, "hop": {"largest_moves_between_its_ends": "Ta by (2.1, 2.1, 0.0) Å", "barrier_eV": {"PBEsol": 1.92, "r²SCAN": 1.7, "RPBE": 1.69}, "migration_dipole_eV": {"PBEsol": [0.8, 0.8, 8.5, 0.0, 0.0, 1.3], "r²SCAN": [1.4, 1.4, 8.7, 0.0, 0.0, 0.9], "RPBE": [1.3, 1.3, 8.3, 0.0, 0.0, 1.2]}, "migration_volume_Å3": {"PBEsol": 3.1, "r²SCAN": 4.0, "RPBE": 4.8}, "slopes_of_the_barrier": {"meV_per_%_of_biaxial_strain": {"(1 1 1), (1 1 -1)": {"PBEsol": 0, "r²SCAN": -6, "RPBE": -2}, "(1 -1 -1), (1 -1 1)": {"PBEsol": -42, "r²SCAN": -36, "RPBE": -40}}, "meV_per_%_of_strain_under_uniaxial_stress": {"[1 0 0], [0 1 0]": {"PBEsol": 35, "r²SCAN": 33, "RPBE": 31}, "[0 0 1]": {"PBEsol": -78, "r²SCAN": -74, "RPBE": -71}}}, "classical_rates_with_an_assumed_prefactor_of_1e13_per_s": {"at_400_°C": {"log10_of_hops_per_s": {"PBEsol": -1.4, "r²SCAN": 0.3, "RPBE": 0.3}, "factor_at_1_GPa_of_pressure": {"PBEsol": 0.72, "r²SCAN": 0.65, "RPBE": 0.6}, "range_of_the_methods_in_decades": 1.7}}}, "agreement_of_the_methods": "Each of the defect's volumes and slopes has 3 methods. Of the 6 that aren't close to zero, they agree on every sign, and their range is a median 14% of the largest size.", "series_in_PBEsol": {"hydrostatic_pressure": {"volume_change_%": [-1.5, 0.0, 1.5], "pressure_GPa": [2.75, 0.0, -2.5], "lowest_form": {"mean_distance_from_Ta_to_its_12_nearest_Au_Å": [2.834, 2.845, 2.855], "mean_distance_from_an_empty_site_of_Au_to_its_neighbours_Å": [2.813, 2.831, 2.848]}, "saddle": {"mean_distance_from_Ta_to_its_8_nearest_Au_Å": [2.795, 2.8, 2.803], "mean_distance_from_an_empty_site_of_Au_to_its_neighbours_less_any_that_has_left_its_site_Å": [2.851, 2.864, 2.878]}, "barrier_eV": [1.971, 1.92, 1.87]}, "biaxial_strain_on_(1 1 1)_unless_another_is_named": {"strain_%": [-2.0, -1.0, 0.0, 1.0, 2.0], "stress_GPa": [-4.1, -1.83, 0.0, 1.45, 2.59], "volume_change_per_unit_strain": 0.62, "lowest_form": {"mean_distance_from_Ta_to_its_12_nearest_Au_Å": [2.833, 2.84, 2.845, 2.848, 2.852], "mean_distance_from_an_empty_site_of_Au_to_its_neighbours_Å": [2.813, 2.823, 2.831, 2.837, 2.841]}, "saddle": {"plane": ["(1 1 1)", "(1 1 1)", null, "(1 -1 -1)", "(1 -1 -1)"], "mean_distance_from_Ta_to_its_8_nearest_Au_Å": [2.782, 2.789, 2.8, 2.791, 2.781], "mean_distance_from_an_empty_site_of_Au_to_its_neighbours_less_any_that_has_left_its_site_Å": [2.853, 2.859, 2.864, 2.87, 2.873]}, "barrier_eV": [1.944, 1.929, 1.92, 1.892, 1.886]}, "uniaxial_stress_along_[1 0 0]_unless_another_is_named": {"strain_%": [-1.0, 0.0, 1.0], "stress_GPa": [-0.35, 0.0, 0.42], "volume_change_per_unit_strain": 0.07, "lowest_form": {"direction": ["[1 0 0]", null, "[0 1 0]"], "mean_distance_from_Ta_to_its_12_nearest_Au_Å": [2.843, 2.845, 2.845], "mean_distance_from_an_empty_site_of_Au_to_its_neighbours_Å": [2.829, 2.831, 2.831]}, "saddle": {"direction": ["[1 0 0]", null, "[0 0 1]"], "mean_distance_from_Ta_to_its_8_nearest_Au_Å": [2.797, 2.8, 2.795], "mean_distance_from_an_empty_site_of_Au_to_its_neighbours_less_any_that_has_left_its_site_Å": [2.864, 2.864, 2.865]}, "barrier_eV": [1.892, 1.92, 1.848]}}, "run_times": ["PBEsol relaxation and search for lower states of the perfect supercell, in the DFT code (108 atoms): 73 s on 32 vCPUs (AMD EPYC).", "PBEsol relaxation and search for lower states, in the DFT code, 2 runs (107 atoms): 495 to 634 s each on 32 vCPUs (AMD EPYC, Intel Xeon).", "PBEsol relaxations and searches for lower states under strain of the perfect supercell, in the DFT code, 6 runs (108 atoms): 198 to 465 s each on 32 vCPUs (AMD EPYC).", "PBEsol relaxations and searches for lower states under strain, in the DFT code, 3 runs (107 atoms): 862 to 2,906 s each on 32 vCPUs (AMD EPYC, Intel Xeon).", "PBEsol saddle search, in the DFT code (107 atoms): 510 s on 32 vCPUs (AMD EPYC 9755).", "PBEsol saddle search and search for lower states, in the DFT code (107 atoms): 825 s on 32 vCPUs (Intel Xeon).", "PBEsol saddle searches and searches for lower states under strain, in the DFT code, 3 runs (107 atoms): 1,459 to 2,530 s each on 32 vCPUs (AMD EPYC, Intel Xeon).", "r²SCAN relaxation and search for lower states of the perfect supercell, in the DFT code (108 atoms): 88 s on 32 vCPUs (AMD EPYC).", "r²SCAN relaxation and search for lower states, in the DFT code (107 atoms): 433 s on 32 vCPUs (AMD EPYC).", "r²SCAN saddle search and search for lower states, in the DFT code (107 atoms): 1,029 s on 32 vCPUs (Intel Xeon).", "RPBE relaxation and search for lower states of the perfect supercell, in the DFT code (108 atoms): 39 s on 32 vCPUs (AMD EPYC).", "RPBE relaxation and search for lower states, in the DFT code (107 atoms): 484 s on 32 vCPUs (Intel Xeon).", "RPBE saddle search and search for lower states, in the DFT code (107 atoms): 411 s on 32 vCPUs (Intel Xeon)."]}